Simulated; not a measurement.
{"formula": "KNaHg2Br6", "space_group": "R-3", "property": "orbital make-up of the electronic states", "method": {"name": "r²SCAN+rVV10, with Löwdin's projections of the states", "program": "our DFT code", "known_error": "In our tests on 61 crystals, our DFT code and VASP agreed within 0.05 eV on a centre and 1 point on a share nine times in ten, but another choice of orbitals often changes a share by 10 to 60% of itself, and typically moves a centre by 0.1 eV, or by 0.3 for an early metal's d and 0.7 for a metal's p."}, "notes": ["Our DFT code projects the states on free atoms' orbitals, made orthogonal by Löwdin's method, and our own script averages over energy, so counts and shares are approximate.", "A shell's centre is the mean energy of the middle 80% of its filled states, over all its element's atoms, and its marks are the means around their 10% and 90% points. Its count includes its share of the bonds, so a formally empty shell has one too.", "Energies are from the valence-band top, and states are counted down to −17 eV. A shell may have gaps between its marks, so its centre is a mean and needn't be a level. Weight in a distant band can pull a mark far out, and the centre too.", "The shares of the highest filled and the lowest empty state are means over any states that are degenerate with them. Those within 0.3 eV can differ, since a flatter band nearby can outweigh that state.", "These states are calculated without spin–orbit coupling, which would split Br 4p and Hg 5d.", "The remaining notes are on the crystal's structure and ground state.", "The gap of a halide in r²SCAN+rVV10 is typically 25 to 35% too narrow, by our tests.", "With spin–orbit coupling a gap in r²SCAN+rVV10 is usually too narrow, so it needn't be nearer the real one than the gap without."], "caution": "Some of these results are doubtful; see the notes after them.", "structure": {"cell": {"a": 7.595, "c": 20.186}, "sites": [["K", "3a", 0, 0, 0], ["Na", "3b", 0, 0, 0.5], ["Hg", "6c", 0, 0, 0.248], ["Br", "18f", 0.0097, 0.318, 0.4186]], "relaxed_in": "r²SCAN+rVV10", "starting_structure": "a calculated one from the Alexandria database"}, "values": {"filled_shells": {"K 3p": {"electrons_per_atom": 6.0, "centre_eV": -11.51, "lower_mark_eV": -11.5, "upper_mark_eV": -11.5}, "Hg 5d": {"electrons_per_atom": 10.0, "centre_eV": -5.42, "lower_mark_eV": -5.6, "upper_mark_eV": -4.2}, "Br 4p": {"electrons_per_atom": 5.6, "centre_eV": -1.0, "lower_mark_eV": -3.0, "upper_mark_eV": -0.2}}, "shares_within_0.3_eV_of_the_valence_band_top_percent": {"Br 4p": 95, "Hg 5d": 4, "the rest": 1}, "shares_within_0.3_eV_of_the_conduction_band_bottom_percent": {"Br 4p": 34, "Hg 5d": 2, "the rest": 65}, "shares_of_the_highest_filled_state_percent": {"Br 4p": 94, "Hg 5d": 5, "the rest": 1}, "shares_of_the_lowest_empty_state_percent": {"Br 4p": 30, "Hg 5d": 2, "the rest": 69}}, "ground_state": {"method": "r²SCAN+rVV10", "program": "our DFT code", "energy_above_hull_meV_per_atom": 64, "magnetic_order": "none"}, "notes_on_the_results": {"notes": ["The highest energy at which K 3p holds most of the states is −11.49 eV, and the next band begins 5.80 eV above that.", "The rest of the states lies in shells that aren't named, such as most elements' outer s, or in no orbital, as between the atoms. At the conduction-band bottom it is so large that the named shells are a poor description. Most metals' empty p shells aren't projected on, so their neighbours' counts and shares take in part of that weight."]}, "run_times": {"this_property": ["Our DFT code, r²SCAN+rVV10 single point with density of states (10 atoms, 4×4×4 k-mesh, 9×9×9 k-mesh for the density of states): 21 s on 16 vCPUs (Intel Xeon)."]}}